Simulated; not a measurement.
{"formula": "Te", "space_group": "P3_121", "property": "a dopant's or impurity's charge states, levels and formation energy", "of": {"defect": "interstitial Cr"}, "series": ["Guests between the atoms in Te (P3_121)", "Cr between the atoms in different crystals"], "results": {"r²SCAN+rVV10": {"method": {"name": "r²SCAN+rVV10 supercell at one k-point, searched from several starting structures in PBEsol, corrected for its size, and set against HSE06's band edges, with the energies of the states that are stable or nearly so from a larger supercell of 117 atoms at four k-points", "program": "VASP 6.6.1 for the supercells and the alignment of the band edges, and our DFT code for the host's permittivities, gap in HSE06 and competing phases, with our own scripts for the search, the relaxations and the size correction", "known_error": "As it's run here, against 10 measured levels of interstitials (all in Si or Ge), this method was 0.08 eV off on average, or 7% of the gap (18% at worst), where guessing mid-gap is 27% off. Any that it didn't find in the gap (2) count as at its edge. That passed our mark. For impurities of all sorts it missed our pass mark in Ge, since it lacked over a fifth of the levels and it often mistook the change from one guest to another: 29 levels were 24% of the gap off on average, and mostly too high. The tests of the method as it's run here weren't blind: the calculation, and our rules for which values count, were refined after results on those cases had been seen, though nothing was fitted to them. Formation energies were checked only for 8 interstitial 3d metals in Si, and were 0.43 eV (16%) from measured ones on average, and mostly too low.", "formation_energies": "They are VASP's, all raised by 0.03 eV, which is our DFT code's difference from it on single points at a charge of +1, each with its own elements. That is because VASP's PAW files here are lighter."}, "values": {"host_band_gap_in_HSE06_eV": 0.61, "stable_charges": [2, 1, 0], "further_charges_may_be_stable": true, "transition_levels": [{"charges": "+2/+1", "above_valence_band_eV": 0.17, "below_conduction_band_eV": 0.44}, {"charges": "+1/0", "above_valence_band_eV": 0.58, "below_conduction_band_eV": 0.03}], "formation_energy_with_fermi_level_at_valence_band_top_eV": {"+2": 1.3, "+1": 1.47, "0": 2.04}, "formation_energy_with_fermi_level_in_mid_gap_eV": 1.77, "growth_for_these_energies": {"favours_the_defect": "most", "chemical_potentials_from_elements_at_0_K_eV": {"Cr": -1.16}, "in_equilibrium_with": ["solid Cr₅Te₈ from the Materials Project"]}, "unpaired_electrons": {"+2": 4, "+1": 5, "0": 4}}, "bader_charges": {"method": "Bader's partition of r²SCAN+rVV10's density in our DFT code, on VASP's structures and spins, in units of e. They are usually much smaller than formal charges.", "by_the_cell's_charge": {"+2": {"guest": 0.91, "nearest_neighbours": [{"element": "Te", "count": 6, "mean_charge": -0.11, "in_the_perfect_crystal": 0.0}]}, "+1": {"guest": 0.85, "nearest_neighbours": [{"element": "Te", "count": 8, "mean_charge": -0.09, "in_the_perfect_crystal": 0.0}]}, "0": {"guest": 0.83, "nearest_neighbours": [{"element": "Te", "count": 6, "mean_charge": -0.17, "in_the_perfect_crystal": 0.0}]}}}, "second_code": {"method": "Our DFT code repeated the stable states in r²SCAN+rVV10 as single points on VASP's structures and spins, with its own PAW files and its own energies of the elements. It then searched each for a lower electronic state, with the spin free and the atoms held. The structures, the band edges, any change in a larger supercell and any hydrogen-like estimate are taken from the first calculation, so those aren't checked.", "levels_above_valence_band": {"(+2/+1)": {"VASP_eV": 0.17, "dft_eV": 0.2, "difference_as_percent_of_the_gap": 4.7}, "(+1/0)": {"VASP_eV": 0.58, "dft_eV": 0.58, "difference_as_percent_of_the_gap": 0.2}}, "formation_energy_from_the_elements_in_mid_gap": {"VASP_eV": 0.58, "dft_eV": 0.61, "difference_as_percent": 5.9}, "search_by_charge": {"+2": "It found no state more than 0.05 eV lower.", "+1": "It found no state more than 0.05 eV lower.", "0": "It found no state more than 0.05 eV lower."}}}, "HSE06": {"method": {"name": "HSE06 supercell at one k-point, with the atoms relaxed from where r²SCAN+rVV10 left them after a search in PBEsol, and corrected for its size, with r²SCAN+rVV10's changes of energy in a larger supercell of 117 atoms at four k-points", "program": "Our DFT code, after the semilocal runs in VASP 6.6.1, with our own scripts for the search, the relaxations and the size correction", "known_error": "As it's run here, against 9 measured levels of interstitials (all in Si or Ge), this method was 0.13 eV off on average, or 12% of the gap (28% at worst), where guessing mid-gap is 26% off. Any that it didn't find in the gap (2) count as at its edge. That missed our pass mark, since it lacked over a fifth of the levels. It gave no value for 1 more. For impurities of all sorts it missed our pass mark in Ge, since it lacked over a fifth of the levels and it often mistook the change from one guest to another: 30 levels were 24% of the gap off on average, and mostly too high. The tests of the method as it's run here weren't blind: the calculation, and our rules for which values count, were refined after results on those cases had been seen, though nothing was fitted to them."}, "values": {"host_band_gap_eV": 0.61, "stable_charges": [2, 1, 0], "further_charges_may_be_stable": true, "transition_levels": [{"charges": "+2/+1", "above_valence_band_eV": 0.15, "below_conduction_band_eV": 0.46}, {"charges": "+1/0", "above_valence_band_eV": 0.61, "below_conduction_band_eV": 0.01}]}}, "DD-RSH-CAM": {"method": {"name": "DD-RSH-CAM supercell at one k-point, with the atoms relaxed from where r²SCAN+rVV10 left them after a search in PBEsol, and corrected for its size, with r²SCAN+rVV10's changes of energy in a larger supercell of 117 atoms at four k-points", "program": "Our DFT code, after the semilocal runs in VASP 6.6.1, with our own scripts for the search, the relaxations and the size correction", "known_error": "As it's run here, against 9 measured levels of interstitials (all in Si or Ge), this method was 0.23 eV off on average, or 20% of the gap (54% at worst), and mostly too high, where guessing mid-gap is 26% off. Any that it didn't find in the gap (2) count as at its edge. That missed our pass mark, since it lacked over a fifth of the levels. It gave no value for 1 more. For impurities of all sorts it missed our pass mark in Ge, since it lacked over a fifth of the levels and it often mistook the change from one guest to another: 30 levels were 23% of the gap off on average, and mostly too high. The tests of the method as it's run here weren't blind: the calculation, and our rules for which values count, were refined after results on those cases had been seen, though nothing was fitted to them."}, "values": {"host_band_gap_eV": 0.41, "stable_charges": [2, 1, 0], "further_charges_may_be_stable": true, "transition_levels": [{"charges": "+2/+1", "above_valence_band_eV": 0.15, "below_conduction_band_eV": 0.26}, {"charges": "+1/0", "above_valence_band_eV": null, "below_conduction_band_eV": null}], "capture_of_a_carrier": {"check_of_the_relaxation_energy": {"method": "r²SCAN+rVV10 in VASP, on its own structures, corrected for each cell's size", "in_the_first_supercell_at_one_k_point_eV": 0.16, "in_117_atoms_with_four_k_points_eV": 0.13}, "charge_before": 2, "captures": "electron", "zero_phonon_line_eV": 0.26, "relaxation_energy_eV": 0.23, "mean_phonon_energy_meV": 7, "huang_rhys_factor": 31.5, "classical_barrier_to_nonradiative_capture_eV": 0.0, "emission_peak_if_radiative_eV": null, "emission_width_at_300_K_eV": null}}}}, "formation_energy_from_the_elements_in_mid_gap": {"about": "The guest comes from its element at 0 K, and any atom that it replaces returns to its own, so no compound limits their chemical potentials. The Fermi level is in the middle of HSE06's gap, and each method has its own lowest charge there. The elements have r²SCAN's structures and magnetic orders in each method, but for weak moments and moves worth under 0.05 eV, and any change that r²SCAN found in a larger supercell is added in each. Unless it's noted otherwise, the r²SCAN and rev-vdW-DF2 values are VASP's, shifted by our DFT code's difference from it on single points in r²SCAN. The HSE06 value comes from the same code and supercells as its levels, with no dispersion forces. The rev-vdW-DF2 value comes from single points in VASP on r²SCAN's structures and spins, at each charge within 0.5 eV of the lowest in r²SCAN. HSE06's and rev-vdW-DF2's formation energies haven't been checked against measurements. HSE06's value rests on elemental Cr, and a hybrid is poorly suited to a magnetic metal.", "r²SCAN+rVV10": {"program": "VASP, shifted towards our DFT code", "charge": 1, "energy_eV": 0.61}, "HSE06": {"program": "our DFT code", "charge": 1, "energy_eV": 0.35, "by_charge_with_fermi_level_at_valence_band_top_eV": {"+2": -0.11, "+1": 0.04, "0": 0.65}}, "rev-vdW-DF2": {"program": "VASP, shifted towards our DFT code", "charge": 1, "energy_eV": 1.06}, "agreement": {"on_the_sign": "they agree", "spread_eV": 0.71, "spread_as_percent_of_the_mean_size": 105}}, "explaining_quantities": {"about": "These are for the first supercell, and the charges that came out stable, except those whose energy is only an estimate. Each functional relaxes from the last one's structure, and stops once it's predicted to gain under 8 meV more (16 in r²SCAN, after its first step), so distances may be a few hundredths of an Å off its own minimum, or still the last one's. One k-point can split bonds that should be equal, by as much as 6% for a soft centre in a narrow gap, and so a splitting of that size doesn't show a real distortion. A guest's move off its site may be false too. Orbitals are Kohn–Sham ones at the supercell's one k-point, which misses the band edges, and count from that functional's own valence-band top with no correction for the cell's charge, so they aren't transition levels. The nearest atoms needn't all be bonded.", "host_band_edges_on_r²SCAN+rVV10's_structure_with_the_mean_potentials_aligned": {"r²SCAN+rVV10": {"valence_band_top_eV": 0.0, "conduction_band_bottom_eV": 0.29}, "HSE06": {"valence_band_top_eV": -0.22, "conduction_band_bottom_eV": 0.39}}, "host_static_permittivity_in_r²SCAN_principal_values": [36.9, 36.9, 52.2], "r²SCAN+rVV10": {"moments_and_shares": "within VASP's atomic spheres", "by_charge": {"+2": {"nearest_atoms_Å": {"Te": [2.71, 2.75, 2.76, 2.77, 2.87, 2.97]}, "largest_move_of_a_host_atom_Å": 0.39, "the_cell's_moment_μB": 4, "moment_on_the_guest_μB": 3.34, "highest_filled_orbital": {"eV": -0.3, "percent_on_the_guest": 15}, "lowest_empty_orbital": {"eV": 0.12, "percent_on_the_guest": 39}}, "+1": {"nearest_atoms_Å": {"Te": [2.78, 2.79, 2.83, 2.83, 2.95, 3.06, 3.08, 3.14]}, "largest_move_of_a_host_atom_Å": 0.19, "the_cell's_moment_μB": 5, "moment_on_the_guest_μB": 3.55, "highest_filled_orbital": {"eV": -0.1, "percent_on_the_guest": 38}, "lowest_empty_orbital": {"eV": 0.52, "percent_on_the_guest": 6}}, "0": {"nearest_atoms_Å": {"Te": [2.64, 2.65, 2.7, 2.78, 2.81, 3.06]}, "largest_move_of_a_host_atom_Å": 0.48, "the_cell's_moment_μB": 4, "moment_on_the_guest_μB": 3.33, "highest_filled_orbital": {"eV": 0.06, "percent_on_the_guest": 9}, "lowest_empty_orbital": {"eV": 0.58, "percent_on_the_guest": 5}}}}, "HSE06": {"moments_and_shares": "Hirshfeld's and Voronoi's, in our DFT code", "by_charge": {"+2": {"nearest_atoms_Å": {"Te": [2.73, 2.74, 2.74, 2.76, 2.95, 3.22]}, "largest_move_of_a_host_atom_Å": 0.43, "the_cell's_moment_μB": 4, "moment_on_the_guest_μB": 3.82, "highest_filled_orbital": {"eV": -0.34, "percent_on_the_guest": 1}, "lowest_empty_orbital": {"eV": 0.62, "percent_on_the_guest": 30}}, "+1": {"nearest_atoms_Å": {"Te": [2.78, 2.79, 2.81, 2.83, 3.0, 3.09, 3.12, 3.15]}, "largest_move_of_a_host_atom_Å": 0.2, "the_cell's_moment_μB": 5, "moment_on_the_guest_μB": 4.06, "highest_filled_orbital": {"eV": -0.17, "percent_on_the_guest": 20}, "lowest_empty_orbital": {"eV": 0.97, "percent_on_the_guest": 4}}, "0": {"nearest_atoms_Å": {"Te": [2.63, 2.63, 2.73, 2.77, 2.95]}, "largest_move_of_a_host_atom_Å": 0.59, "the_cell's_moment_μB": 4, "moment_on_the_guest_μB": 3.86, "highest_filled_orbital": {"eV": 0.08, "percent_on_the_guest": 7}, "lowest_empty_orbital": {"eV": 1.04, "percent_on_the_guest": 5}}}}, "DD-RSH-CAM": {"moments_and_shares": "Hirshfeld's and Voronoi's, in our DFT code", "by_charge": {"+2": {"nearest_atoms_Å": {"Te": [2.76, 2.78, 2.79, 2.79, 2.99, 3.24]}, "largest_move_of_a_host_atom_Å": 0.46, "the_cell's_moment_μB": 4, "moment_on_the_guest_μB": 3.87, "highest_filled_orbital": {"eV": -0.33, "percent_on_the_guest": 0}, "lowest_empty_orbital": {"eV": 0.64, "percent_on_the_guest": 20}}, "+1": {"nearest_atoms_Å": {"Te": [2.8, 2.8, 2.83, 2.84, 3.01, 3.1, 3.12, 3.16]}, "largest_move_of_a_host_atom_Å": 0.22, "the_cell's_moment_μB": 5, "moment_on_the_guest_μB": 4.17, "highest_filled_orbital": {"eV": -0.18, "percent_on_the_guest": 21}, "lowest_empty_orbital": {"eV": 0.74, "percent_on_the_guest": 2}}}}}, "structure": {"host": {"relaxed_in": "r²SCAN+rVV10", "relaxed_by": "our DFT code", "cell": {"a": 4.472, "c": 5.946}, "sites": [["Te", "3a", 0.2642, 0, "1/3"]], "starting_structure": "a measured one from the Crystallography Open Database"}, "defect_in_r²SCAN+rVV10": {"supercell_vectors_Å": [[-13.417, 0.0, 0.0], [-6.708, -11.619, 0.0], [-6.708, 3.873, 11.891]], "the_16_nearest_atoms_from_the_guest_by_charge_Å": {"+2": [["Te", 2.38, 1.16, -0.58], ["Te", -0.22, -0.89, -2.59], ["Te", -2.51, 1.05, -0.42], ["Te", -0.69, 2.19, 1.54], ["Te", 1.59, -1.8, 1.56], ["Te", -0.26, -2.92, -0.46], ["Te", -0.19, -0.84, 3.54], ["Te", -2.96, -1.85, 1.54], ["Te", -2.38, 3.13, -2.5], ["Te", 2.14, 3.24, -2.6], ["Te", 3.96, 2.16, 1.6], ["Te", -0.15, 4.88, -0.5], ["Te", -0.68, 2.03, -4.45], ["Te", 2.06, 3.11, 3.45], ["Te", 4.38, -0.81, -2.48], ["Te", 1.79, -1.86, -4.46]], "+1": [["Te", -2.14, 1.49, -0.98], ["Te", 2.04, -1.53, 1.14], ["Te", 0.19, -2.64, -0.97], ["Te", -0.3, 2.59, 1.09], ["Te", 2.45, 1.34, -0.95], ["Te", 0.23, -0.53, -3.01], ["Te", -2.51, -1.43, 1.06], ["Te", 0.26, -0.46, 3.09], ["Te", 4.21, 2.41, 1.08], ["Te", -4.27, -2.51, -0.96], ["Te", -1.98, 3.56, -3.02], ["Te", -2.11, 3.49, 3.07], ["Te", 2.44, 3.46, -2.97], ["Te", -4.25, -0.4, -2.95], ["Te", 2.44, 3.46, 3.01], ["Te", -4.27, -0.38, 3.02]], "0": [["Te", -0.34, -0.21, -2.61], ["Te", -0.26, -2.64, -0.08], ["Te", 2.22, 1.5, -0.32], ["Te", 1.45, -1.41, 1.9], ["Te", -2.42, 1.4, -0.25], ["Te", -0.66, 2.4, 1.78], ["Te", -2.86, -1.5, 1.81], ["Te", -0.34, -0.37, 3.84], ["Te", 1.6, -1.47, -4.21], ["Te", 2.06, 3.6, -2.33], ["Te", 4.31, -0.43, -2.22], ["Te", 4.24, -2.49, -0.18], ["Te", -2.44, 3.64, -2.32], ["Te", 3.9, 2.45, 1.86], ["Te", -0.71, 2.65, -4.26], ["Te", 1.99, -4.2, -2.2]]}}}, "notes": {"on all the methods": ["Charges from +4 to 0 were calculated, in a supercell of 54 atoms whose images lie 13.4 Å apart. There, at one mean-value k-point, away from Γ, VASP relaxed 72 defect structures with PBEsol, and then, with r²SCAN+rVV10, the best at each charge that the defect held. A relaxation stops, often at its first step in the second functional, once it is predicted to gain under 4 meV more in the first or 8 meV in the second (16 after its first step), and that gain is counted. One that runs out of steps may have up to 50 meV left. The size correction (after Kumagai and Oba) uses a static permittivity of 37 to 52 by axis. Across a direct gap of only 0.37 eV that permittivity may be too large, and so the correction too small. It may also be unconverged. Of the structures in PBEsol, 48 began from random places, at charges of +3, +2, +1 and 0. Where PBEsol left other forms near the best there, the lowest few were relaxed in r²SCAN+rVV10 too. Last, seven in PBEsol began from the best structure of a nearby charge. That stage found no clearly lower state that is counted. Since the first supercell's size can decide between close structures, two more of them, at charges of +1 and 0, were relaxed in r²SCAN+rVV10 in a larger one too. No clearly lower state came of that.", "Only its likeliest places and some random ones were calculated, so a lower one may have been missed.", "A guest that takes a host atom's site, and leaves that atom between the others, can count as this defect too, but the search often misses such forms. The values aren't compared with those of the two as separate defects, which may cost less.", "Only the nearest neighbours are listed, so longer bonds may be left out.", "Every value leaves out spin–orbit coupling, which in r²SCAN+rVV10 narrows the host's gap by 0.18 eV (56%).", "The host was relaxed with its symmetry kept. On a coarser k-mesh that both codes took, VASP's gap with the supercell's PAW files differs from our DFT code's in HSE06 by −0.056 eV (−9.1%), and in DD-RSH-CAM by −0.037 eV (−9.0%). The conduction-band bottom is set by our DFT code's gap, so depths below it from VASP's cells would change by as much against VASP's own.", "DD-RSH-CAM's share of exact exchange comes from the electronic permittivity in r²SCAN, and wasn't made self-consistent. Fitted to the screening in the random-phase approximation on r²SCAN's bands, its inverse range is 1.17 Å⁻¹.", "Spin–orbit coupling closes the host's gap in r²SCAN, or nearly does, and may invert its bands, so that gap's change may understate how far the edges move.", "The search can still miss a lower structure. In 91 settled defects of a random sample, twelve further random starting structures at each charge that they held lowered the least energy at some Fermi level by over 0.1 eV in 11, in r²SCAN's first supercell. The median of those falls was 0.4 eV (17% of the gap), and the largest 1.9 eV. Counting unstable charges too, 27 of 424 states fell by over 0.1 eV. This record's values include no such further random structures.", "To scale any error here, 0.1 eV is 16% of this crystal's gap in HSE06. The tests and other runs of ours that the methods' notes cite mostly used earlier builds of the programs."], "on r²SCAN+rVV10": ["Aligned by the mean electrostatic potential, HSE06's valence-band top lies 0.22 eV below r²SCAN+rVV10's, and its conduction-band bottom 0.10 eV above r²SCAN+rVV10's, whose gap is 0.29 eV with the supercell's settings. Unless it is said below, a deep level stays put while those edges move, so its depth changes by that edge's shift.", "With r²SCAN+rVV10, VASP also relaxed the states that are stable or nearly so in a larger supercell, of 117 atoms whose images lie 17.2 Å apart, and corrected them likewise. That changed their energies by −0.05 eV at +2, −0.02 eV at +1 and −0.02 eV at 0. In that cell they and the perfect crystal were last relaxed with four k-points in place of one, which by itself changed their energies by up to 0.03 eV. The results include those changes, while the structures and the relaxation that follows a capture are the first cell's. Any other charge takes the change of the nearest one that was repeated. Counting from the valence-band top, the first cell alone gave (+2/+1) at 0.13 eV; (+1/0) at 0.59 eV.", "At a charge of +2, with four unpaired electrons and 88% of the atoms' spin on one Cr, it has 6 Te at 2.71 to 2.97 Å. At a charge of +1, with five unpaired electrons and 86% of the atoms' spin on one Cr, it has 8 Te at 2.78 to 3.14 Å. At a charge of 0, with four unpaired electrons and 82% of the atoms' spin on one Cr, it has 6 Te at 2.64 to 3.06 Å.", "From its element at 0 K, whatever else that would form, it costs 1.16 eV less.", "At a charge of +2 the defect can capture an electron from the conduction-band bottom, which frees 0.44 eV. The atoms then move, by 9.3 amu^½ Å in mass-weighted distance, and give 0.16 eV to phonons, so the emission peaks at 0.29 eV. By the forces that set off that motion, the phonons' mean energy is 8 meV, and so the Huang–Rhys factor is 19. That makes the band 0.08 eV wide at half its height in the cold, and 0.21 eV at 300 K. The two states' parabolas cross 0.13 eV up, which is the classical barrier to capture without light. Any error in HSE06's gap passes into these energies. Stiff modes rule the phonons' mean energy, so the Huang–Rhys factor is a lower bound. This isn't the light of a transition within Cr's own d or f shells, which wasn't calculated. In our tests of an earlier version of this method in GaN, emission peaks were 0.15 to 0.9 eV too low, or 4 to 26% of its gap.", "Where Cr has a partly filled d or f shell, its levels are less sure, since r²SCAN misplaces such a shell. No run was made at a negative charge, since the search stops where PBEsol shows no level of the defect's own for more electrons, so such a state isn't ruled out. That near the valence-band top, and at so high a charge, (+2/+1) may not lie in the gap at all, given the error of the correction for the cell's size.", "No formation energy is given at a charge of +4, where the spin that lay lowest in PBEsol had some of its charge in a band, so that the one that was kept may be an excited state.", "At a charge of +3, where it isn't stable, the last carriers may be the band's own, which only so small a cell holds near the defect. The level (+2/+1) lies inside r²SCAN's own valence band, and would leave the gap if it moved with that edge to HSE06's.", "The chemical potentials rest on energies at 0 K in r²SCAN+rVV10, by our DFT code, of the elements, the host and any competing phases, each relaxed within its symmetry and searched for lower magnetic states in small cells. Those phases were picked from lists of known and predicted crystals by earlier calculations and learned potentials' estimates, so one may have been missed. Unmeasured cells that seem to be only the host with a little of the guest weren't counted.", "The potentials depend on a compound of which our lists have no measured structure. If it isn't really so stable, the defect would usually cost less."], "on HSE06": ["Our DFT code then relaxed the perfect cell and six of the defect's structures in HSE06, on the same lattice but without dispersion forces. The perfect cell's atoms moved by up to 0.03 Å, which gained 0.23 eV, and the defect's structures were given the same moves beforehand. The valence-band top and the gap of 0.61 eV are HSE06's by our DFT code for the crystal's own cell, whose atoms were relaxed likewise, but on a k-mesh and with its symmetry kept. That hardly changed the gap.", "At each structure's end our DFT code searched for a lower electronic state, with the net spin free. The atoms were held in that search, so it can miss a state that is lower only once they have moved. At a charge of +4 it found a state 1.56 eV lower, with a net moment of 2.0 μB, which isn't counted, since a carrier is in a band or a wide orbital there, which gains too much by exchange with itself in so small a cell.", "With r²SCAN+rVV10, VASP also relaxed the states that are stable or nearly so in a larger supercell, of 117 atoms whose images lie 17.2 Å apart, and corrected them likewise. That changed their energies by −0.05 eV at +2, −0.02 eV at +1 and −0.02 eV at 0. In that cell they and the perfect crystal were last relaxed with four k-points in place of one, which by itself changed their energies by up to 0.03 eV. HSE06 wasn't run in that cell, and its energies at those charges are given the same changes. Any other charge takes the change of the nearest one that was repeated.", "As the Fermi level rises through the gap, the defect's charge goes from +2 to +1, then 0. (+2/+1) lies 0.15 eV above the valence-band top and 0.46 eV below the conduction-band bottom. (+1/0) lies 0.61 eV above the valence-band top and 0.01 eV below the conduction-band bottom. No negative state was found to be stable in the gap.", "Counting from the valence-band top, the study from r²SCAN+rVV10's energies, in the same gap, has (+2/+1) at 0.17 eV; (+1/0) at 0.58 eV.", "At a charge of +2, with four unpaired electrons and 93% of the atoms' spin on one Cr, it has 6 Te at 2.73 to 3.22 Å. At a charge of +1, with five unpaired electrons and 81% of the atoms' spin on one Cr, it has 8 Te at 2.78 to 3.15 Å. At a charge of 0, with four unpaired electrons and 87% of the atoms' spin on one Cr, it has 5 Te at 2.63 to 2.95 Å.", "In HSE06 some of the charge is in a band at a charge of +3, so that state is left out.", "The defect's own relaxation in HSE06 gained 0.10 eV at +4, 0.08 eV at +2, 0.02 eV at +1 and 0.10 eV at 0.", "Where Cr has a partly filled d or f shell, its levels are less sure, since its starting structures and spins come from semilocal functionals, and a hybrid too can misplace such a shell. No run was made at a negative charge, since the search stops where PBEsol shows no level of the defect's own for more electrons, so such a state isn't ruled out. That near the valence-band top, and at so high a charge, (+2/+1) may not lie in the gap at all, given the error of the correction for the cell's size."], "on DD-RSH-CAM": ["Our DFT code then relaxed the perfect cell and six of the defect's structures in DD-RSH-CAM, on the same lattice but without dispersion forces. The perfect cell's atoms moved by up to 0.01 Å, which gained 0.02 eV, and the defect's structures were given the same moves beforehand. The valence-band top and the gap of 0.41 eV are DD-RSH-CAM's by our DFT code for the crystal's own cell, whose atoms were relaxed likewise, but on a k-mesh and with its symmetry kept. That hardly changed the gap. DD-RSH-CAM's share of exact exchange falls from 100% at short range to 3% at long range, which is the inverse of the crystal's electronic permittivity, and is half way between at 0.4 Å.", "At each structure's end our DFT code searched for a lower electronic state, with the net spin free. The atoms were held in that search, so it can miss a state that is lower only once they have moved. For the states that count it found none more than 0.03 eV lower.", "With r²SCAN+rVV10, VASP also relaxed the states that are stable or nearly so in a larger supercell, of 117 atoms whose images lie 17.2 Å apart, and corrected them likewise. That changed their energies by −0.05 eV at +2, −0.02 eV at +1 and −0.02 eV at 0. In that cell they and the perfect crystal were last relaxed with four k-points in place of one, which by itself changed their energies by up to 0.03 eV. DD-RSH-CAM wasn't run in that cell, and its energies at those charges are given the same changes. Any other charge takes the change of the nearest one that was repeated.", "As the Fermi level rises through the gap, the defect's charge goes from +2 to +1, then 0. (+2/+1) lies 0.15 eV above the valence-band top and 0.26 eV below the conduction-band bottom. (+1/0) isn't settled: at a charge of 0, a further electron may well be held like the one before it, but this method can't show by how much. It isn't known whether the defect can turn negative.", "Counting from the valence-band top, the study from r²SCAN+rVV10's energies, in HSE06's gap of 0.6 eV, has (+2/+1) at 0.17 eV; (+1/0) at 0.58 eV. That puts (+2/+1) 0.44 eV and (+1/0) 0.03 eV below HSE06's conduction-band bottom.", "At a charge of +2, with four unpaired electrons and 95% of the atoms' spin on one Cr, it has 6 Te at 2.76 to 3.24 Å. At a charge of +1, with five unpaired electrons and 83% of the atoms' spin on one Cr, it has 8 Te at 2.80 to 3.16 Å.", "In DD-RSH-CAM some of the charge is in a band at a charge of +4 and +3, so those are left out.", "The defect's own relaxation in DD-RSH-CAM gained 0.11 eV at +2, 0.03 eV at +1 and 0.15 eV at 0.", "At a charge of +2 the defect can capture an electron from the conduction-band bottom, which frees 0.26 eV. The atoms then move, by 9.8 amu^½ Å in mass-weighted distance, and give 0.23 eV to phonons, so the emission peaks at 0.03 eV. By the forces that set off that motion, the phonons' mean energy is 7 meV, and so the Huang–Rhys factor is 32. That makes the band 0.10 eV wide at half its height in the cold, and 0.26 eV at 300 K. The two states' parabolas cross 0.00 eV up, which is the classical barrier to capture without light. Any error in DD-RSH-CAM's gap passes into these energies. Stiff modes rule the phonons' mean energy, so the Huang–Rhys factor is a lower bound. This isn't the light of a transition within Cr's own d or f shells, which wasn't calculated. By these energies so much of what the capture frees goes to phonons that it would hardly give light, so its peak and width are only for information. This hybrid's light, as it's calculated here, wasn't checked against measurement.", "Where Cr has a partly filled d or f shell, its levels are less sure, since its starting structures and spins come from semilocal functionals, and a hybrid too can misplace such a shell. That near the valence-band top, and at so high a charge, (+2/+1) may not lie in the gap at all, given the error of the correction for the cell's size.", "These further numbers aren't settled. By DD-RSH-CAM's own states, at +4, +3, +2, +1 and 0, (+1/0) lies 0.09 eV inside the conduction band."]}, "run_times": ["HSE06 single point, with a search for lower states, in our DFT code (54 atoms): 1,015 s on 8 vCPUs (Intel Xeon).", "HSE06 relaxation, with a search for lower states, in our DFT code, 7 runs (54 to 55 atoms): 810 to 8,461 s each on 8 vCPUs (AMD EPYC, Intel Xeon).", "HSE06 band edges of the host in our DFT code, 2 runs (3 atoms): 19 to 44 s each on 16 vCPUs (Intel Xeon).", "HSE06 relaxation of the host's own cell in our DFT code (3 atoms): 12 s on 8 vCPUs (AMD EPYC).", "DD-RSH-CAM single point, with a search for lower states, in our DFT code, 2 runs (54 to 55 atoms): 956 to 1,090 s each on 8 vCPUs (AMD EPYC, Intel Xeon).", "DD-RSH-CAM relaxation, with a search for lower states, in our DFT code, 7 runs (54 to 55 atoms): 852 to 12,452 s each on 8 vCPUs (AMD EPYC, Intel Xeon).", "DD-RSH-CAM band edges of the host in our DFT code, 2 runs (3 atoms): 25 to 113 s each on 16 vCPUs (Intel Xeon).", "DD-RSH-CAM relaxation of the host's own cell in our DFT code (3 atoms): 31 s on 8 vCPUs (Intel Xeon).", "HSE06 single point of a reference in our DFT code (2 atoms): 29 s on 8 vCPUs (AMD EPYC).", "r²SCAN+rVV10 single point, with a search for lower states, in our DFT code, 4 runs (54 to 55 atoms): 152 to 330 s each on 8 vCPUs (AMD EPYC, Intel Xeon).", "r²SCAN+rVV10 single point of a reference in our DFT code (2 atoms): 6 s on 8 vCPUs (AMD EPYC)."]}